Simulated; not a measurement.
{"formula": "Rb5ICl4", "space_group": "C2/m", "property": "effective masses", "method": {"name": "r²SCAN+rVV10 without spin–orbit coupling or phonons, as the bare bands' conductivity masses, averaged over each edge's carriers at 300 K", "program": "The DFT code and BoltzTraP2 26.3.1", "known_error": "In our tests against HSE06 with spin–orbit coupling, r²SCAN's mean masses were 8% off for the electrons of 12 semiconductors and 13% off for the holes of nine, which were mostly too light."}, "notes": ["A carrier's mass is the harmonic mean over directions.", "The distance to the next band is the least at one k-point, among the states within 0.1 eV of the edge.", "Spin–orbit coupling on its heavy atoms can change the masses markedly.", "Values are capped at 50 mₑ. A heavier mass is only rough, and the interpolation's noise can make it far too light.", "The remaining notes are on the crystal's structure and ground state.", "The gap of a halide in r²SCAN+rVV10 is typically 25 to 35% too narrow, by our tests.", "With spin–orbit coupling a gap in r²SCAN+rVV10 is usually too narrow, so it needn't be nearer the real one than the gap without."], "values": {"electron_mass_mₑ": 0.42, "electron_masses_by_direction_mₑ": {"at 15° from [10−1]": 0.41, "at 4° from [101]": 0.42, "along b": 0.43}, "electron_density_of_states_mass_mₑ": 0.41, "effective_density_of_conduction_states_at_300_K_per_cm3": 6.6e+18, "conduction_bottom_at": "Γ", "distance_to_the_next_conduction_band_eV": 1.44, "hole_mass_mₑ": 2.3, "hole_masses_by_direction_mₑ": {"along b": 0.79, "along a": "over 50", "normal to the ab plane": "over 50"}, "hole_density_of_states_mass_mₑ": 5.6, "effective_density_of_valence_states_at_300_K_per_cm3": 3.3e+20, "valence_top_at": "Γ", "distance_to_the_next_valence_band_eV": 0.29}, "structure": {"cell": {"a": 15.664, "b": 4.738, "c": 11.604, "beta": 119.38}, "sites": [["Rb", "2a", 0, 0, 0], ["Rb", "4i", 0.2053, 0, 0.8178], ["Rb", "4i", 0.3868, 0, 0.6108], ["I", "2c", 0, 0, 0.5], ["Cl", "4i", 0.2044, 0, 0.291], ["Cl", "4i", 0.4055, 0, 0.1015]], "relaxed_in": "r²SCAN+rVV10", "starting_structure": "a calculated one from the Alexandria database"}, "ground_state": {"method": "r²SCAN+rVV10", "program": "dft", "energy_above_hull_meV_per_atom": 18, "magnetic_order": "none"}, "notes_on_the_results": {"notes": ["Holes, whose edge lies at Γ: 0.79 mₑ along b, 71 along a and 2900 normal to the ab plane, with a harmonic mean of 2.35. Their density-of-states mass, with all bands and valleys, is 5.62 mₑ. At the edge's own wavevector, the next band lies 0.39 eV lower. Among the states within 0.1 eV of the edge, that vertical distance falls to about 0.29 eV."]}, "run_times": {"this_property": ["r²SCAN+rVV10 single point with band energies, 6 runs (10 atoms, 30 k-points): from 5 s (bands at 43 k-points) to 33 s (bands at 191 k-points) on 16 vCPUs, summing to 87 s.", "r²SCAN+rVV10 single point with band energies (10 atoms, 30 k-points, bands at 1 k-point): 6 s on 4 vCPUs (Intel Xeon).", "BoltzTraP2, band interpolation and Boltzmann transport (10 atoms, 4 bands, 507 irreducible k-points): 14 s on 4 vCPUs (AMD EPYC).", "Together these used 25 vCPU-minutes."]}}